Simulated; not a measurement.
{"fragment": "AlH(CH2CHCH2)", "formula": "AlC3H6", "face": "NiAl(110)", "about": "Part of a network of reactions for the thermal atomic layer deposition of NiAl on itself. The slab was cut from the crystal at rev-vdW-DF2's lattice (a = 2.881 Å), and is 6.2 Å thick, with its lowest 50% of atoms held and Al and Ni outermost. In rev-vdW-DF2 it had the lowest surface energy of 8 endings of 5 low-index faces that aren't polar, each in its smallest cell, at chemical potentials midway between those of the film's equilibria with its two neighbouring solids. In rev-vdW-DF2's tests of this slab with Cl, CO and an adatom, a finer k-mesh than the energies' moved an energy of adsorption by up to 0.02 eV (1.2%), a wider cell (where the site was the same) by 0.01 eV (1.1%), and more held layers by 0.04 eV (2.9%), where the percentages are of those energies' mean size.", "method": "Plane-wave PAW DFT. rev-vdW-DF2 made the structures and vibrations, from starts that learned potentials proposed, and r²SCAN+rVV10, optB88-vdW and RPBE are single points on those structures. optB88-vdW is close kin to rev-vdW-DF2, so their agreement shows little, and RPBE has no dispersion, so it binds large fragments too weakly. A star marks what is adsorbed. Each fragment is alone in its cell on a clean face, where a film that grows is crowded and rough. Energies are electronic, with no zero-point energy unless they say so. The slab is Al32Ni32, with its lowest 32 atoms held, in a cell of 0.94 nm² by 25 Å, with a dipole correction. Its k-mesh is 2×2 shifted for structures and 3×3 for energies, which are extrapolated from a Gaussian smearing of 0.2 eV. Each energy had a search for lower electronic states. rev-vdW-DF2's also tested for a magnet, and the other methods have spin only where it found one. Free molecules and solids were relaxed in rev-vdW-DF2 too, in cells and meshes of their own, and each method has one cutoff for them and the slab. Atoms count as bonded within 1.22 times the sum of their covalent radii plus 0.1 Å, and hollows of different stacking aren't told apart. Wavenumbers are with the slab held still, so by the reduced mass the stretch of a bond to one of its atoms is too low, by up to about half where that atom is much the lighter.", "search": "The learned potential PET-MAD relaxed 112 starts, which were made by docking it at random sites. It then tried 64 changes to the lowest. Another learned potential relaxed 144 more starts. DFT relaxed 5 of the proposed structures.", "known_errors": ["Against 9 binding energies of H, O and small molecules on Ru, Rh and Ir, derived from measurements, the mean absolute error was 0.33 eV (29% of the mean size) in rev-vdW-DF2, 0.49 (43%) in r²SCAN+rVV10, 0.33 (29%) in optB88-vdW and 0.29 (25%) in RPBE. In rev-vdW-DF2, all of them were too strong. RPBE's error is mostly that of NH₃ and two alkanes, which it binds too weakly or not at all. In rev-vdW-DF2, 7 differences between them of over 0.2 eV (0.61 on average) were 25% off, and 100% had the right sign. So rev-vdW-DF2 missed our pass mark (0.2 eV and 25%, with differences under 50% off and 85% right in sign). Trends between faces are barely tested. No measured case had a halogen, a precursor or a large ligand, or was on Mo or a compound.", "In all 26 whole reactions that were checked against tabulated enthalpies (of metal halides, carbonyls and RuO₄), all four methods put the way from the gaseous precursor to the film too far uphill, by a mean 1.6 to 1.9 eV a molecule (47% to 57% of the mean size). Their spread doesn't show this error, and how it's shared among the steps is unknown.", "A random 75 early fragments were searched again, about three times as hard and from another seed. In rev-vdW-DF2 that found a state over 0.1 eV lower (3% of a mean formation energy) in 6 of them, by at most 0.8 eV. The larger ones among them had had about 50 to 65 starts on PET-MAD, where later ones have 112."], "first_starts_that_became_something_else_on_PET-MAD": {"Al(CH2CHCH2)* + H*": 7}, "formation_energy_eV": {"reaction": "Al(solid) + 3 CH4(g) → AlH(CH2CHCH2)* + 3 H2(g)", "rev-vdW-DF2": 2.13, "r²SCAN+rVV10": 2.26, "optB88-vdW": 2.02, "RPBE": 3.02, "range": "1.00 eV, 42% of their mean size (0.24 eV without RPBE)", "signs": "agree"}, "in_rev-vdW-DF2": {"bonded": "Al to 2 Al and 2 Ni; H to 1 Ni", "bonds_to_the_slab_Å": {"Al1–Ni(s)": [2.33, 2.4], "Al1–Al(s)": [2.79, 2.85], "H10–Ni(s)": [1.56]}, "own_bonds_Å": {"C2–C5": 1.35, "Al1–C7": 1.99, "C5–C7": 1.48, "Al1–H10": 1.86}, "bader_charge_e": 0.56, "bader_charges_e": {"Al1": 1.7, "C2": -0.09, "C5": -0.07, "C7": -0.62}, "work_function_eV": {"clean": 4.89, "with_it": 4.38}, "d_band_centre_of_the_bonded_atoms_when_clean_eV": -1.53, "largest_move_of_a_slab_atom_Å": 0.21, "wavenumbers_cm-1": "40 57 82 91 153 180 212 275 304 406 569 658 695 860 876 916 961 974 992 1164 1279 1383 1413 1577 1608 2976 3024 3037 3049 3131", "poses_and_their_eV_above_it_on_the_structures_mesh": [["Al to 2 Al and 2 Ni; H to 1 Ni", 0.0], ["Al to 2 Al and 2 Ni; H to 1 Ni", 0.02]], "structure_Å": "Al1 0.00 0.00 1.81; C2 2.33 -1.73 3.24; H3 3.41 -1.79 3.12; H4 1.77 -2.66 3.09; C5 1.73 -0.59 3.63; H6 2.36 0.30 3.77; C7 0.27 -0.37 3.74; H8 -0.01 0.46 4.40; H9 -0.29 -1.28 4.01; H10 1.12 1.47 1.57; Al(s) -1.63 1.29 -0.05; Al(s) 1.84 -1.16 -0.03; Ni(s) 0.98 1.28 0.03; Ni(s) -0.70 -1.10 -0.12"}, "run_times": ["a search for a fragment's poses with the learned potential PET-MAD (74 atoms): 493 s on 16 vCPUs (AMD EPYC).", "relaxations with a learned potential, and not DFT (74 atoms): 27 s on one shared H100.", "rev-vdW-DF2 relaxation of a slab, 6 runs (64 to 74 atoms): 23 to 204 s each on 16 vCPUs (AMD EPYC).", "rev-vdW-DF2 single point on a slab, with a search for lower electronic states, 3 runs (64 to 74 atoms): 12 to 185 s each on 16 vCPUs (AMD EPYC).", "r²SCAN+rVV10 single point on a slab, with a search for lower electronic states, 2 runs (64 to 74 atoms): 68 to 96 s each on 16 vCPUs (AMD EPYC).", "optB88-vdW single point on a slab, with a search for lower electronic states, 2 runs (64 to 74 atoms): 25 to 42 s each on 16 vCPUs (AMD EPYC).", "RPBE single point on a slab, with a search for lower electronic states, 2 runs (64 to 74 atoms): 17 to 37 s each on 16 vCPUs (AMD EPYC).", "rev-vdW-DF2 force constants of an adsorbate by finite differences in the DFT code, 2 runs (74 atoms): 317 to 358 s each on 16 vCPUs (AMD EPYC)."]}